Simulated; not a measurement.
{"formula": "Bi8Te9", "space_group": "R-3m", "property": "Seebeck coefficient against doping and temperature", "of": {"carriers": "electrons"}, "method": {"name": "Boltzmann equation at a constant relaxation time, on r²SCAN's bands with spin–orbit coupling and without rVV10", "program": "The DFT code and BoltzTraP2 26.3.1", "known_error": "In our tests on six undoped semimetals at 300 K, it had the wrong sign in four, and missed the measured coefficients by 9 to 177 μV/K. In later tests with the DFT code on ScAs and WSi₂, whose bands overlap by over 1 eV, it had the right signs, and missed their small coefficients by up to 7 μV/K. Our only test on a doped crystal whose bands overlap by over 0.1 eV in r²SCAN was Cu₃SbSe₄, which is really a semiconductor, and there it missed measured coefficients by up to 340 μV/K. Our checks add no k-points between the lines that a note describes, so a value can occasionally be off by several times what they show, above all where many bands cross near an edge, as in a supercell."}, "notes": ["Each mass is that of one parabolic band with as many electrons and the same conductivity or Seebeck coefficient. Those are of the electrons alone, and count the undoped crystal's own among them.", "The values without an axis are for grains of all orientations side by side.", "While one sign of carrier conducts, the coefficient depends on how the relaxation time changes with energy, and not on its length. The second set of values has scattering in proportion to the density of states, which in doped crystals missed measurements by more, nearly always falling short, and sometimes had the wrong sign. Among undoped semimetals it had the measured sign in CoSi, NbP, NbAs, TaAs and ScAs, but on r²SCAN's bands not in Fe₂VAl.", "Doping only moves the Fermi level in the static crystal's bands, which is crude at 10²¹ per cm³. Phonon drag and polarons are left out, and whether the crystal can be so doped or so heated isn't calculated."], "caution": "Some of these results are doubtful; see the notes after them.", "values": {"net_doping_per_cm3": [1e+18, 1e+19, 1e+20, 1e+21], "seebeck_coefficient_microvolt_per_K": {"300 K": [36, 34, -33, -30], "600 K": [-6, -9, -46, -52], "900 K": [-41, -43, -64, null]}, "seebeck_coefficient_with_scattering_by_density_of_states_microvolt_per_K": {"300 K": [15, 15, -37, 11], "600 K": [-26, -26, -37, 21], "900 K": [-36, -36, -36, 17]}, "seebeck_coefficient_by_axis_microvolt_per_K": {"a": {"300 K": [38, 36, -35, -30], "600 K": [-4, -7, -43, -48], "900 K": [-36, -38, -58, -67]}, "c": {"300 K": [-19, -16, 16, null], "600 K": [-71, -76, -130, null], "900 K": [null, null, null, null]}}, "conductivity_over_relaxation_time_1e18_per_ohm_m_s": {"300 K": [9.1, 8.8, 8.3, 46], "600 K": [11, 11, 11, 43], "900 K": [13, 13, 14, 40]}, "conductivity_over_relaxation_time_by_axis_1e18_per_ohm_m_s": {"a": {"300 K": [13, 13, 12, 61], "600 K": [15, 15, 16, 57], "900 K": [19, 19, 20, 53]}, "c": {"300 K": [0.81, 0.83, 0.75, null], "600 K": [0.92, 0.93, 1.2, null], "900 K": [1.5, 1.5, null, null]}}, "undoped_seebeck_coefficient_microvolt_per_K": {"300 K": 36, "600 K": -6, "900 K": -40}, "undoped_seebeck_coefficient_with_scattering_by_density_of_states_microvolt_per_K": {"300 K": 15, "600 K": -26, "900 K": -36}, "undoped_seebeck_coefficient_by_axis_microvolt_per_K": {"a": {"300 K": 38, "600 K": -4, "900 K": -35}, "c": {"300 K": -20, "600 K": -71, "900 K": null}}, "undoped_conductivity_over_relaxation_time_1e18_per_ohm_m_s": {"300 K": 9.2, "600 K": 11, "900 K": 13}, "undoped_conductivity_over_relaxation_time_by_axis_1e18_per_ohm_m_s": {"a": {"300 K": 13, "600 K": 15, "900 K": 18}, "c": {"300 K": 0.81, "600 K": 0.92, "900 K": 1.5}}, "undoped_carriers_of_each_sign_per_cm3": {"300 K": 4.3e+19, "600 K": 7.6e+19, "900 K": 1.2e+20}, "fermi_level_above_the_conduction_band_bottom_eV": {"300 K": [0.16, 0.16, 0.22, 0.53], "600 K": [0.17, 0.17, 0.22, 0.51], "900 K": [0.17, 0.18, 0.22, 0.49]}, "conductivity_mass_in_electron_masses": {"300 K": [0.36, 0.37, 0.43, 0.61], "600 K": [0.41, 0.41, 0.44, 0.65], "900 K": [0.46, 0.46, 0.48, 0.71]}, "seebeck_mass_in_electron_masses": {"300 K": [0.35, 0.38, 0.66, 1.0], "600 K": [0.53, 0.54, 0.61, 0.88], "900 K": [0.62, 0.62, 0.66, null]}, "highest_power_factor_over_relaxation_time_1e10_W_per_m_K2_s": {"300 K": 4.7, "600 K": null, "900 K": null}, "doping_at_that_power_factor_per_cm3": {"300 K": 8e+20, "600 K": null, "900 K": null}, "seebeck_coefficient_at_that_power_factor_microvolt_per_K": {"300 K": -34, "600 K": null, "900 K": null}, "overlap_of_these_bands_eV": 0.21}, "structure": {"cell": {"a": 4.414, "c": 105.661}, "sites": [["Bi", "6c", 0, 0, 0.1176], ["Bi", "6c", 0, 0, 0.1745], ["Bi", "6c", 0, 0, 0.3526], ["Bi", "6c", 0, 0, 0.4126], ["Te", "3a", 0, 0, 0], ["Te", "6c", 0, 0, 0.0632], ["Te", "6c", 0, 0, 0.2348], ["Te", "6c", 0, 0, 0.298], ["Te", "6c", 0, 0, 0.4672]], "relaxed_in": "r²SCAN+rVV10", "starting_structure": "a calculated one from the Materials Project"}, "ground_state": {"method": "r²SCAN+rVV10", "program": "dft", "energy_above_hull_meV_per_atom": null, "magnetic_order": "none"}, "notes_on_the_results": {"notes": ["The undoped crystal's own electrons and holes change the coefficient by 10 μV/K or more up to 10²⁰ per cm³ at 300 K, up to 10²⁰ at 600 K and up to 10²⁰ at 900 K, and the second set's often at heavier doping and lower temperature too. Those values, of which some even have their sign reversed, hang on the overlap, and on giving electrons and holes the same relaxation time. r²SCAN can close a real gap. HSE06 gives these bands no gap.", "The bands have an overlap of 0.21 eV, against a gap or overlap of under 0.05 eV without spin–orbit coupling. A narrow gap or an overlap can change much with the method, and these results with it.", "The sums count the calculated bands' states within 1.2 eV of the band edges, with BoltzTraP2's limit on the Fermi function's argument (fd._FD_XMAX) set to 60. For the second set, our script finds the mean squared velocity at each energy in bins of 0.005 meV, on up to eight randomly shifted k-meshes.", "BoltzTraP2 interpolated the bands from 1,345 k-points that symmetry leaves distinct, and misses further points near the edges by about 1 meV. The crystal's lattice planes lie up to 35.2 Å apart, so each k-point near a band edge was put on a line of 16 across the zone, at right angles to those planes. As a check, the sums were repeated with lines of half as many, and with a Fourier series that is smoother from one line to the next, and on a coarser mesh of the interpolated bands, each time with other random shifts. That changes the given tables of Seebeck coefficients and conductivities by 5% or less, with a coefficient's size taken as at least 86 μV/K and at most 500. Any that it changes by over 5%, or doesn't give, is null, as is an axis's coefficient wherever its conductivity is. So is any mass or power factor that rests on one, or itself changes by over 10%, or whose best doping isn't settled.", "If the real crystal has a gap, even HSE06 may leave it too narrow or closed, since the structure was relaxed without one, which can move the bonds that set it.", "The undoped values hang on the overlap, and the coefficient above all on the assumption that electrons and holes have the same relaxation time.", "The highest power factor is sought among the dopings of 10¹⁷ to 10²¹ per cm³ that give the coefficient the carriers' own sign, and leave the Fermi level within 0.5 eV of the overlap. At 300 K its coefficient is under 100 μV/K in size, so the carriers' own conduction of heat would leave a poor thermoelectric.", "The remaining notes are on the crystal's structure and ground state.", "The ground state's bands, in r²SCAN+rVV10, touch or overlap only slightly, and that functional can close a real gap.", "Spin–orbit coupling takes the ground state's density of states at the Fermi level from 0.01 to 0.07 per eV per atom."]}, "run_times": {"this_property": ["r²SCAN single point, 2 runs (17 atoms): 29 s (100 k-points) and 30 s (25 k-points) on 4 vCPUs.", "r²SCAN single point with band energies, 3 runs (17 atoms, 49 k-points): from 23 s (bands at 15 k-points) to 56 s (bands at 35 k-points) on 4 vCPUs (Intel Xeon), summing to 2.0 min.", "r²SCAN+SOC single point with band energies, 12 runs (17 atoms, 49 k-points): from 39 s (bands at 14 k-points) to 8.0 min (bands at 133 k-points) on 16 vCPUs, summing to 52 min.", "BoltzTraP2, band interpolation and Boltzmann transport, 2 runs (17 atoms, 20 bands, 1,345 irreducible k-points): 3.6 min each on 16 vCPUs (AMD EPYC).", "BoltzTraP2, band interpolation and Boltzmann transport, 2 runs (17 atoms, 20 bands): 20 s (677 irreducible k-points) and 2.1 min (1,345 irreducible k-points) on 4 vCPUs (Intel Xeon).", "Together these used 16 vCPU-hours."]}}